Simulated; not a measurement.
{"formula": "BaGeTeO6", "space_group": "P-6c2", "property": "point defect", "of": {"defect": "Ge vacancy"}, "method": {"name": "r²SCAN supercell at one k-point, searched from several starting structures in PBEsol, corrected for its size, and set against HSE06's band edges", "program": "VASP 6.6.1, with our DFT code for the band edges and the permittivity, and pydefect 0.10.1 for the correction", "known_error": "This sort of defect wasn't checked systematically, but donors' levels deeper than 0.1 eV were 0.4 eV from measured ones on average, and anion vacancies' 0.6 eV; formation energies were 0.5 eV off for Schottky and Frenkel pairs, nearly all in halides, and a like calculation of neutral oxygen vacancies was 0.8 eV off."}, "notes": ["Charges from +2 to −4 were calculated, in a supercell of 72 atoms whose images lie 10.2 Å apart. There, at one mean-value k-point, away from Γ, VASP relaxed 54 defect structures with PBEsol, and then, with r²SCAN, the best at each charge that the defect held. A relaxation stops, often at its first step in the second functional, once it is predicted to gain under 4 meV more in the first or 8 meV in the second, and that gain is counted. One that runs out of steps may have up to 50 meV left. The size correction (after Kumagai and Oba) uses a static permittivity of 7.7 to 9.7 by axis.", "Only the nearest neighbours are listed, so longer bonds may be left out.", "The remaining notes are on the crystal's structure and ground state.", "The gap in r²SCAN is typically 20 to 30% too narrow, by our tests."], "caution": "Some of these results are doubtful; see the notes after them.", "values": {"stable_charges": null, "transition_levels": null, "formation_energy_with_fermi_level_at_valence_band_top_eV": null, "formation_energy_with_fermi_level_in_mid_gap_eV": null}, "structure": {"cell": {"a": 5.109, "c": 11.669}, "sites": [["Ba", "2b", 0, 0, 0.25], ["Ge", "2c", "1/3", "2/3", 0], ["Te", "2e", "2/3", "1/3", 0], ["O", "12l", 0.0039, 0.3885, 0.093]], "relaxed_in": "r²SCAN", "starting_structure": "a calculated one from the Open Quantum Materials Database"}, "ground_state": {"method": "r²SCAN", "program": "our DFT code", "energy_above_hull_meV_per_atom": 0, "magnetic_order": "none"}, "notes_on_the_results": {"notes": ["The band edges are HSE06's, by our DFT code, 4.9 eV apart. Aligned by the mean electrostatic potential, HSE06's valence-band top lies 0.79 eV below r²SCAN's, and its conduction-band bottom 0.33 eV above r²SCAN's, whose gap is 3.82 eV with the supercell's settings. These values leave out spin–orbit coupling, which hardly changes the ground state's gap. Unless it is said below, a deep level stays put while those edges move, so its depth changes by that edge's shift.", "The defect's levels aren't settled, since at a charge of −4 a run didn't finish or didn't settle.", "The study goes on without counting those runs of the defect, so none of the numbers below is settled. That leaves no calculated state at a charge of −4, though one there may be stable. It may lie far lower, so any formation energy below may be far too high, and any charge beyond those that were calculated is a guess. As the Fermi level rises through the gap, the defect's charge goes from +2 to +1, then 0, then −1, then −2, then −3. (+2/+1) lies 0.14 eV above the valence-band top and 4.80 eV below the conduction-band bottom. (+1/0) lies 1.59 eV above the valence-band top and 3.36 eV below the conduction-band bottom. (0/−1) isn't settled: it comes out 2.10 eV above the valence-band top and 2.85 eV below the conduction-band bottom, but would move towards the trapped hole's level by as much as that one is too deep. The crossing (0/−2) doesn't depend on that, and lies 2.83 eV above the valence-band top. (−1/−2) lies 3.57 eV above the valence-band top and 1.38 eV below the conduction-band bottom: its hole traps itself on a pair of O that were 1.47 Å apart. That comes from the closed shell's own orbital, counted from the band edge, which avoids the self-interaction that spreads such a carrier. This level moves with that edge, so HSE06's shift is no part of its depth. (−2/−3) lies 3.78 eV above the valence-band top and 1.17 eV below the conduction-band bottom.", "At a charge of −3, with one unpaired electron and 79% of the atoms' spin on six O, its 6 nearest O (at first 1.91 Å away) move about 0.25 Å outwards. At a charge of −2, its 6 nearest O (at first 1.91 Å away) move by up to 0.6 Å outwards and 0.2 Å inwards, and two O have formed a bond of 1.47 Å. At a charge of 0, one O atom nearby moves 1.6 Å, and then has 2 O at 1.45 to 1.49 Å. At a charge of +1, with one unpaired electron and 79% of the atoms' spin on two O, one O atom nearby moves 1.6 Å, and then has 2 O at 1.30 to 1.41 Å, while one other O atom moves 0.8 Å. At a charge of +2, one O atom nearby moves 2.3 Å, into the empty site, and then has 2 O at 1.41 to 1.48 Å. At a charge of −1 the defect has the trapped hole. It is shared by two O, which close from 1.47 to 1.34 Å and hold 47% of its orbital each. Two other bonds of 2.09 Å, each between one O and one Te, lengthen by 0.19 Å.", "Formation energy, not settled: 6.21 eV with the Fermi level in mid-gap (4.85 eV at the valence-band top and 1.19 eV at the conduction-band bottom), under the conditions of growth that favour the defect most, with a chemical potential, counted from the element at 0 K, of −3.78 eV for Ge, in equilibrium with O₂ gas at 1000 K and 1 bar and solid BaTeO₄ from the Materials Project. Under the conditions that favour it least, it costs 1.38 eV more.", "At a charge of +1 the defect can capture an electron from the conduction-band bottom, which frees 3.36 eV. Its luminescence isn't settled, since its levels aren't, so these numbers are only for information. The atoms then move, by 4.6 amu^½ Å in mass-weighted distance, and give 1.53 eV to phonons, so the emission peaks at 1.83 eV. Of that relaxation, 0.39 eV is the correction for the cell's size, mostly for the ions' polarisation beyond it. The motion and its forces are only those within the cell. By the forces that set off that motion, the phonons' mean energy is 71 meV, and so the Huang–Rhys factor is 21. That makes the band 0.78 eV wide at half its height in the cold, and 0.83 eV at 300 K. The two states' parabolas cross 0.55 eV up, which is the classical barrier to capture without light. Any error in HSE06's gap passes into these energies.", "At a charge of −4 at least one starting structure didn't settle, or rearranged the whole cell, and is left out. At a charge of −2 or above, the vacancy's holes can bond the anions around it in many ways. So further starting structures brought those anions together, or moved one towards the empty site. The most promising new structures, if any, were also relaxed in r²SCAN, and count where it finds them clearly lower. A still lower one isn't ruled out. That near the valence-band top, and at so high a charge, (+2/+1) may not lie in the gap at all, given the error of the correction for the cell's size."]}, "run_times": {"this_property": ["Our DFT code, r²SCAN single point (18 atoms, 50 k-points): 15 s on 4 vCPUs (AMD EPYC).", "Our DFT code, HSE06 single point with band energies (18 atoms, 32 k-points, bands at 1 k-point): 45 s on 16 vCPUs (AMD EPYC).", "Our DFT code, r²SCAN single point with band energies (18 atoms, 108 k-points, bands at 4 k-points): 20 s on 4 vCPUs (AMD EPYC).", "Our DFT code, r²SCAN DFPT Γ-point phonons, permittivity and Born charges with their ground state (18 atoms, 50 k-points, further k-points of its own for the field's response): 74 s on 16 vCPUs (Intel Xeon).", "pydefect, finite-size charge corrections, 54 runs: 2 to 3 s each on 4 vCPUs, summing to 2.1 min.", "Its runs, timed or not, include those on the perfect crystal, and any on an element, but not those behind its hull of competing phases."]}}